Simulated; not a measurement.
{"material": "amorphous Ge₂₃Ga₁₇Se₆₀", "nominal_atomic_percent": {"Ga": 17.0, "Ge": 23.0, "Se": 60.0}, "how_its_cells_were_made": "A learned potential (a NEP) cooled 6 melts of about 100 atoms (starting temperature 1200 K) at 0.7 K/ps, under 0.3 GPa, and another, PET-MAD, annealed them. VASP, in r²SCAN+rVV10 without spin, then relaxed each glass's atoms and volume at 0 K. The melts were cooled under a load, which was chosen to bring six trial glasses near their measured densities. So fast a quench leaves more disorder than a real glass has, and the composition may really crystallise or unmix.", "cell": "Number 2 of 6. One cell's values scatter about the glass's.", "atoms_in_the_cell": {"Ga": 18, "Ge": 24, "Se": 62}, "structure": {"method": "A learned potential's quench, last relaxed in r²SCAN+rVV10 by our DFT code.", "cubic_cell_side_angstrom": 14.174, "positions_angstrom": {"Ga": [[4.44, 10.55, 10.02], [9.89, 11.03, 9.42], [1.28, 9.66, 4.97], [7.09, 0.78, 3.44], [2.17, 2.57, 5.59], [9.32, 0.96, 8.77], [1.11, 6.24, 5.24], [13.17, 11.89, 7.65], [5.72, 1.19, 6.35], [3.17, 10.99, 7.34], [8.6, 3.64, 5.34], [1.01, 14.09, 1.13], [3.06, 4.58, 8.71], [11.45, 7.59, 11.8], [11.26, 5.67, 4.82], [5.93, 12.61, 1.0], [0.29, 13.61, 4.11], [8.33, 12.39, 6.13]], "Ge": [[13.19, 3.68, 2.63], [6.83, 8.94, 7.94], [12.18, 13.52, 10.56], [4.05, 10.43, 13.04], [4.98, 3.02, 11.42], [5.98, 8.23, 1.56], [12.29, 2.52, 4.71], [3.69, 5.27, 2.79], [6.96, 1.06, 13.84], [1.79, 12.46, 10.22], [12.79, 11.81, 1.52], [1.28, 3.36, 1.66], [12.03, 2.82, 11.16], [9.97, 1.59, 4.94], [2.47, 11.01, 1.79], [0.0, 5.62, 10.54], [9.09, 8.64, 4.83], [11.62, 10.59, 12.72], [6.73, 4.01, 8.43], [12.59, 9.95, 3.31], [8.57, 10.7, 2.1], [6.63, 4.86, 13.93], [11.92, 4.45, 13.02], [6.03, 7.83, 11.73]], "Se": [[2.16, 6.41, 9.98], [6.66, 4.58, 10.7], [5.81, 0.82, 11.8], [3.24, 2.52, 9.94], [14.03, 5.51, 12.93], [5.95, 5.37, 2.21], [9.36, 0.38, 2.99], [6.3, 13.27, 5.18], [2.41, 10.15, 11.32], [4.93, 4.91, 7.25], [9.8, 9.64, 11.46], [4.39, 3.94, 13.46], [13.64, 11.58, 5.17], [8.26, 2.89, 0.04], [13.39, 5.96, 3.45], [3.38, 10.76, 5.05], [7.46, 8.13, 13.74], [0.65, 11.86, 0.14], [10.08, 5.9, 12.78], [11.0, 12.27, 0.03], [4.11, 12.63, 8.88], [3.05, 2.9, 3.31], [11.99, 4.07, 6.44], [8.9, 8.2, 2.54], [10.88, 7.71, 6.0], [3.32, 6.81, 4.49], [1.02, 10.74, 8.5], [9.52, 4.79, 3.47], [3.62, 8.66, 0.28], [8.62, 4.86, 7.38], [13.23, 14.13, 8.55], [1.3, 4.37, 6.85], [13.13, 11.44, 11.08], [1.47, 1.85, 14.03], [9.97, 2.87, 9.99], [7.9, 13.07, 13.93], [7.65, 11.27, 8.26], [11.36, 10.4, 7.74], [11.6, 3.27, 0.91], [5.45, 0.79, 1.66], [12.61, 7.23, 9.76], [2.05, 5.54, 1.1], [2.39, 13.58, 3.04], [3.39, 0.86, 6.6], [12.93, 14.14, 2.3], [9.74, 13.27, 10.44], [6.09, 10.88, 2.58], [6.1, 10.45, 11.72], [0.7, 9.18, 2.68], [9.56, 11.03, 4.57], [12.58, 0.81, 12.32], [12.67, 8.73, 13.59], [13.79, 3.42, 9.7], [6.86, 1.5, 8.49], [0.42, 8.1, 6.52], [6.87, 8.32, 5.67], [10.12, 14.0, 6.74], [3.88, 12.6, 13.87], [0.01, 1.25, 5.65], [6.38, 2.8, 4.65], [7.79, 7.74, 9.68], [4.43, 8.87, 8.3]]}}, "density": {"method": "The volume that VASP's r²SCAN+rVV10 gave after the learned potential's quench.", "known_error": "It was about 4% under the measured density in 32 chalcogenide glasses and films.", "g_per_cm3": 4.6}, "thermal_conductivity": {"method": "Calculated by the harmonic theory of Allen and Feldman, in r²SCAN+rVV10 without spin, by our plane-wave PAW DFT code. That relaxed the cell's atoms again at its volume, to 0.003 eV/Å, and found its force constants by perturbation theory, at 420 eV and Γ. They were interpolated to 4×4×4 wavevectors, with the long-ranged forces of the Born charges. A mode's diffusivity sums its couplings to the others by the heat flux, and we gave that sum's delta function a Gaussian's standard deviation of 0.42 meV, which is four spacings of the lower half of the modes. The modes have Bose–Einstein statistics, and the structure is frozen at every temperature. Anharmonicity, the long free paths of sound waves, any electrons' heat and a film's interfaces are left out.", "known_error": "It usually reads low, and it failed its check on changes. For about 35 chalcogenide glasses and films at room temperature, it gave a median of about 0.75 of the measured value, and 0.6 to 1.15 for eight in ten. Most bulk selenides read about 0.7, as did Ge₂Sb₂Te₅, the best-measured film, while one laboratory's films and two Te-rich glasses mostly read high. It followed the changes among bulk Ge–Ga–Se glasses, but among like tellurides it did worse than assuming none. Other temperatures are unchecked, and many such glasses soften or crystallise below 600 K.", "at_300_k_w_per_m_k": 0.197, "along_x_y_and_z_at_300_k_w_per_m_k": [0.191, 0.188, 0.21], "by_temperature_w_per_m_k": {"100 K": 0.171, "150 K": 0.185, "200 K": 0.191, "250 K": 0.195, "300 K": 0.197, "400 K": 0.199, "500 K": 0.2, "600 K": 0.2}}, "dielectric_response": {"method": "Perturbation theory in r²SCAN+rVV10 by our DFT code, on one shifted k-point, with the ions' part from the harmonic modes at Γ. One soft mode can dominate that part in a cell.", "known_error": "These weren't checked against measurements, and defect levels in a quenched cell's gap can inflate them. In 99 chalcogenide cells the electronic constant was a median 6% above that of a method in VASP, and the static one 9%.", "electronic_dielectric_constant": 7.43, "static_dielectric_constant": 13.6, "mean_born_charges_e": {"Ga": 2.46, "Ge": 2.3, "Se": -1.61}}, "run_times": ["r²SCAN+rVV10 relaxation, perturbation theory with a field and Allen–Feldman sums in our DFT code (104 atoms): 3,771 s on 16 vCPUs (AMD EPYC)."]}